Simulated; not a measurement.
{"formula": "Ba2In2SnBi4", "space_group": "C2/m", "property": "electric field gradients and quadrupole couplings", "method": {"name": "r²SCAN+rVV10", "program": "dft", "known_error": "In our tests on 74 crystals, 83 quadrupole couplings of various elements lay typically 10% from the measured ones, and within 25% four times in five, though small ones can be far off."}, "notes": ["The gradients are for atoms at rest. Vzz is the tensor's principal value of largest size. A coupling is the size of eQVzz/h, for the isotope's tabulated quadrupole moment Q (Stone, IAEA, INDC(NDS)-0833, 2021, and for Bi arXiv:2503.19488). A site's number counts its element's sites in the structure's order. The gradients are calculated with harder PAW data than usual, which can change the gradients at elements other than Bi by about a tenth.", "Spin–orbit coupling is left out, which can move the gradients at and beside In, Sn and Bi. In our tests it moved some heavy elements' by next to nothing, and Bi's in Bi₂Se₃ by over half."], "caution": "Some of these results are doubtful; see the notes after them.", "values": {"sites": {"Ba": {"Vzz_1e21_V_per_m2": -3.51, "asymmetry": 0.03, "isotope": "137Ba", "quadrupole_coupling_size_MHz": 20.0, "highest_NQR_line_MHz": 10.0}, "In": {"Vzz_1e21_V_per_m2": 8.54, "asymmetry": 0.8, "isotope": "115In", "quadrupole_coupling_size_MHz": 159, "highest_NQR_line_MHz": 25.1}, "Sn": {"Vzz_1e21_V_per_m2": -11.4, "asymmetry": 0.25}, "Bi1": {"Vzz_1e21_V_per_m2": 39.4, "asymmetry": 0.84, "Vzz_axis": "along b", "isotope": "209Bi", "quadrupole_coupling_size_MHz": 402, "highest_NQR_line_MHz": 63.0}, "Bi2": {"Vzz_1e21_V_per_m2": 38.7, "asymmetry": 0.05, "Vzz_axis": "along c (towards a neighbouring Bi)", "isotope": "209Bi", "quadrupole_coupling_size_MHz": 395, "highest_NQR_line_MHz": 65.8}}}, "structure": {"cell": {"a": 17.202, "b": 5.479, "c": 6.983, "beta": 110.77}, "sites": [["Ba", "4i", 0.1312, 0, 0.6218], ["In", "4i", 0.3364, 0, 0.9843], ["Sn", "2a", 0, 0, 0], ["Bi", "4i", 0.2063, 0, 0.2108], ["Bi", "4i", 0.4893, 0, 0.7228]], "relaxed_in": "r²SCAN+rVV10", "starting_structure": "a calculated one from the Alexandria database"}, "ground_state": {"method": "r²SCAN+rVV10", "program": "dft", "energy_above_hull_meV_per_atom": 43, "magnetic_order": "none"}, "notes_on_the_results": {"notes": ["By Löwdin's projections, Bi1's p orbital along the axis of Vzz holds 1.02 electrons, and the two across it 1.22 each on average; Bi2's p orbital along the axis of Vzz holds 1.00 electrons, and the two across it 1.17 each on average. These counts move charge from anions to cations, so they compare only between sites with like neighbours, and to about 0.03 electron. In our tests an imbalance of under 0.2 electron followed the gradient poorly.", "At Ba, In and Sn, a coarser mesh of k-points may change the gradient by up to a quarter, or by 0.04 × 10²¹ V/m² where it is small.", "Where the asymmetry is near 1, Vzz's sign and axis say little."]}, "run_times": {"this_property": ["r²SCAN+rVV10 single point with electric field gradients, 2 runs (9 atoms, 800 eV cutoff): 73 s (648 k-points) and 1.9 min (1,500 k-points) on 16 vCPUs (AMD EPYC).", "r²SCAN+rVV10 single point (9 atoms, 315 k-points): 20 s on 16 vCPUs (AMD EPYC).", "Together these used 56 vCPU-minutes."]}}